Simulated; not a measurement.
{"formula": "Y2Ge2O7", "space_group": "Fd-3m", "property": "Seebeck coefficient against doping and temperature", "of": {"carriers": "holes"}, "method": {"name": "Boltzmann equation at a constant relaxation time, on HSE06's bands with spin–orbit coupling, as our own script fitted them to its levels and r²SCAN's", "program": "The DFT code and BoltzTraP2 26.3.1", "known_error": "In our only tests with gaps over 1 eV in r²SCAN, on three oxides and TiCoSb, whose gaps reach 2.2 eV, it fell short of all 14 measured coefficients, typically by a third."}, "notes": ["BoltzTraP2 interpolated the bands from 74 k-points that symmetry leaves distinct, and misses further points near the edges by about 4 meV.", "Each mass is that of one parabolic band with as many holes and the same conductivity or Seebeck coefficient.", "While one sign of carrier conducts, the coefficient depends on how the relaxation time changes with energy, and not on its length. The second set of values has scattering in proportion to the density of states, which in doped crystals missed measurements by more, nearly always falling short, and sometimes had the wrong sign.", "Doping only moves the Fermi level in the static crystal's bands, which is crude at 10²¹ per cm³. Phonon drag and polarons are left out, and whether the crystal can be so doped or so heated isn't calculated.", "The remaining notes are on the crystal's structure and ground state.", "The gap in r²SCAN is typically 20 to 30% too narrow, by our tests."], "caution": "Some of these results are doubtful; see the notes after them.", "values": {"net_doping_per_cm3": [1e+18, 1e+19, 1e+20, 1e+21], "seebeck_coefficient_microvolt_per_K": {"300 K": [768, 569, 372, 181], "600 K": [829, 630, 432, 234], "900 K": [853, 655, 456, 256]}, "seebeck_coefficient_with_scattering_by_density_of_states_microvolt_per_K": {"300 K": [735, 537, 341, 163], "600 K": [818, 620, 422, 227], "900 K": [850, 652, 454, 256]}, "conductivity_over_relaxation_time_1e18_per_ohm_m_s": {"300 K": [0.012, 0.12, 1.2, 11], "600 K": [0.01, 0.1, 1.0, 9.7], "900 K": [0.0086, 0.086, 0.86, 8.4]}, "fermi_level_below_the_valence_band_top_eV": {"300 K": [-0.17, -0.11, -0.05, 0.02], "600 K": [-0.4, -0.28, -0.16, -0.03], "900 K": [-0.63, -0.45, -0.27, -0.09]}, "conductivity_mass_in_electron_masses": {"300 K": [2.3, 2.3, 2.4, 2.5], "600 K": [2.8, 2.8, 2.8, 2.9], "900 K": [3.3, 3.3, 3.3, 3.4]}, "seebeck_mass_in_electron_masses": {"300 K": [8.4, 8.4, 8.3, 8.1], "600 K": [6.7, 6.7, 6.7, 6.4], "900 K": [5.4, 5.4, 5.4, 5.1]}, "highest_power_factor_over_relaxation_time_1e10_W_per_m_K2_s": {"300 K": 36, "600 K": 53, "900 K": 55}, "doping_at_that_power_factor_per_cm3": {"300 K": 1e+21, "600 K": 1e+21, "900 K": 1e+21}, "seebeck_coefficient_at_that_power_factor_microvolt_per_K": {"300 K": 181, "600 K": 234, "900 K": 256}, "gap_of_these_bands_eV": 5.19}, "structure": {"origin_choice": 2, "cell": {"a": 9.915}, "sites": [["Y", "16c", 0, 0, 0], ["Ge", "16d", 0.5, 0.5, 0.5], ["O", "8a", 0.125, 0.125, 0.125], ["O", "48f", 0.4236, 0.125, 0.125]], "relaxed_in": "r²SCAN", "starting_structure": "a calculated one from the Materials Project"}, "ground_state": {"method": "r²SCAN", "program": "dft", "energy_above_hull_meV_per_atom": 0, "magnetic_order": "none"}, "notes_on_the_results": {"notes": ["The bands are r²SCAN's, corrected by a fit to HSE06's own levels at 33 k-points. Near the edges the fit misses a point that is left out of it by about 3 meV, on average.", "The bands have a gap of 5.19 eV, against a gap of 4.10 eV in r²SCAN with spin–orbit coupling.", "Within 0.3 eV of their top, the valence bands have maxima at a point near k = (0.69, 0.69, 0) (12 valleys), at X (one valley, 0.05 eV lower), at Γ (one valley, 0.10 eV lower) and at Γ (one valley, shared by 2 bands, 0.12 eV lower). Here k is in the reciprocal axes of the conventional cell. Valleys with a barrier of under 15 meV between them count as one.", "The highest power factor is sought among the dopings of 10¹⁷ to 10²¹ per cm³ that give the coefficient the carriers' own sign, and leave the Fermi level within 0.5 eV of the gap. At 300, 600 and 900 K it is still rising at one of those limits."]}, "run_times": {"this_property": ["r²SCAN+SOC single point with band energies, 5 runs (22 atoms, 4×4×4 k-mesh): from 9 s (bands at 3 k-points) to 26 s (bands at 46 k-points) on 16 vCPUs (AMD EPYC), summing to 85 s.", "Gaussian-process model of a hybrid's correction to the bands, 3 runs: 1 to 2 s each on 4 vCPUs (AMD EPYC), summing to 5 s.", "HSE06+SOC single point with band energies, 3 runs (22 atoms, 16 k-points, light settings): from 86 s (bands at 9 k-points) to 1.8 min (bands at 12 k-points) on 16 vCPUs (AMD EPYC), summing to 4.9 min.", "BoltzTraP2, band interpolation and Boltzmann transport (22 atoms, 14 bands, 74 irreducible k-points): 8 s on 4 vCPUs (AMD EPYC).", "BoltzTraP2, band interpolation and search for valleys (22 atoms, 14 bands, 74 irreducible k-points): 3 s on 4 vCPUs (AMD EPYC).", "Together these used 1.7 vCPU-hours."]}}